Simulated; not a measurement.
{"series": "Quadrupole couplings: perfect cells of amorphous In–Ga oxide (In:Ga = 1:5)", "what_changes": "the cell, or the atom", "about": "These values are gathered from the members' own records, and the series may have further members that aren't given here. A pair of members is compared in the methods that have both. The methods disagree on it if two put it in opposite orders, each by more than any stated margin, and it's otherwise too close to tell if one is within that margin. Signs are counted likewise. A percentage is null where the mean size is within the margin. Agreement between methods doesn't show that they're right.", "quantities": [{"quantity": "the mean size of ¹¹⁵In's C_Q over a cell's atoms, in MHz", "methods_and_checks": ["Plane-wave PAW DFT in VASP 6.6.1, with the potentials In_d, Ga_d_GW, Zn, O and H, at 450 eV, in a periodic amorphous cell of about 72 metal atoms, made self-consistent at the one k-point (¼, ¼, ¼). Each run begins with a rough one in PBEsol, which in a charged cell gives a BRMIX warning, as it starts from neutral atoms. Every run is a single point at a structure that r²SCAN relaxed in our DFT code, in a cell that a learned potential had quenched. r²SCAN and LAK are meta-GGAs, and HSE06 is a screened hybrid. A quadrupole coupling, as NMR sees it, is C_Q = eQV_zz/h, where V_zz is the largest principal value in size of the electric field gradient at the nucleus, with the atoms at rest and no spin. η is that tensor's asymmetry, from 0 to 1, and near 1 the sign of C_Q means little. Q is 2.85783 for ²H, −25.58 for ¹⁷O, 772 for ¹¹⁵In, 107 for ⁷¹Ga and 122 for ⁶⁷Zn, in mb (Pyykkö, Mol. Phys. 116, 1328, 2018), the last good to 8%. The cores are frozen, so their polarisation is left out. Semicore r²SCAN frees the s and p shells under the metals' d shells, with their _sv_GW potentials at 520 eV. In, Ga and Zn count as bonded to O within 2.65, 2.35 and 2.5 Å, and to H within 2.45, 2.2 and 2.25, and H to O within 1.3. Against PySCF's r²SCAN with all electrons in 11 small molecules, the gradients at In, Ga and Zn were on average 10 to 12% too small with the usual potentials, and 2 to 4% with semicore ones, which free the next s and p shells. With either they were about 4% too small at O, and 3% too large at H. In four cells of amorphous InGaZnO₄, semicore potentials raised In's by 10%, Ga's by 9% and Zn's by 4%. No value here is corrected for that. In five defects' cells with the usual potentials, a cutoff of 600 eV or four k-points moved an element's in r²SCAN by under 1% on average. No larger cell was tried, and no second code has repeated a film. Against seven measured couplings of Zn, Ga and O in crystalline oxides and hydroxides, r²SCAN's median miss was 20%, which misses our bar of 15%, LAK's 20% and HSE06's 18%. r²SCAN's were 20 to 26% too small at three Ga, 43% at the one Zn, and up to 17% too large at three O. With semicore potentials, which we tried afterwards, its median miss was 18%. We found none at In or H, or in a film."], "members": [{"member": "cell 1", "r²SCAN": 241.0, "LAK": 239.0, "HSE06": 254.0, "semicore r²SCAN": 262.0}, {"member": "cell 2", "r²SCAN": 233.0, "LAK": 231.0, "HSE06": 244.0, "semicore r²SCAN": 253.0}, {"member": "cell 3", "r²SCAN": 209.0, "LAK": 207.0, "HSE06": 220.0, "semicore r²SCAN": 226.0}, {"member": "cell 4", "r²SCAN": 178.0, "LAK": 176.0, "HSE06": 187.0, "semicore r²SCAN": 193.0}, {"member": "cell 5", "r²SCAN": 244.0, "LAK": 241.0, "HSE06": 255.0, "semicore r²SCAN": 260.0}, {"member": "cell 6", "r²SCAN": 209.0, "LAK": 207.0, "HSE06": 220.0, "semicore r²SCAN": 227.0}, {"member": "cell 7", "r²SCAN": 209.0, "LAK": 206.0, "HSE06": 220.0, "semicore r²SCAN": 227.0}, {"member": "cell 8", "r²SCAN": 222.0, "LAK": 220.0, "HSE06": 233.0, "semicore r²SCAN": 241.0}], "agreement": {"margin": 2.0, "all methods": {"on_each_member's_sign": {"agree": 8, "disagree": 0}, "on_each_pair's_order": {"agree": 24, "disagree": 0, "too_close_to_tell": 4}}, "LAK against r²SCAN": {"on_each_member's_sign": {"agree": 8, "disagree": 0}, "on_each_pair's_order": {"agree": 24, "disagree": 0, "too_close_to_tell": 4}, "mean_difference": -2.25, "mean_absolute_difference_as_percent_of_the_mean_size": 1.0, "mean_absolute_difference_in_changes_between_members_as_percent_of_their_mean_size": 1.7}, "HSE06 against r²SCAN": {"on_each_member's_sign": {"agree": 8, "disagree": 0}, "on_each_pair's_order": {"agree": 24, "disagree": 0, "too_close_to_tell": 4}, "mean_difference": 11.0, "mean_absolute_difference_as_percent_of_the_mean_size": 5.0, "mean_absolute_difference_in_changes_between_members_as_percent_of_their_mean_size": 4.0}, "semicore r²SCAN against r²SCAN": {"on_each_member's_sign": {"agree": 8, "disagree": 0}, "on_each_pair's_order": {"agree": 24, "disagree": 0, "too_close_to_tell": 4}, "mean_difference": 18.0, "mean_absolute_difference_as_percent_of_the_mean_size": 8.3, "mean_absolute_difference_in_changes_between_members_as_percent_of_their_mean_size": 9.6}}}, {"quantity": "the mean size of ⁷¹Ga's C_Q over a cell's atoms, in MHz", "methods_and_checks": ["Plane-wave PAW DFT in VASP 6.6.1, with the potentials In_d, Ga_d_GW, Zn, O and H, at 450 eV, in a periodic amorphous cell of about 72 metal atoms, made self-consistent at the one k-point (¼, ¼, ¼). Each run begins with a rough one in PBEsol, which in a charged cell gives a BRMIX warning, as it starts from neutral atoms. Every run is a single point at a structure that r²SCAN relaxed in our DFT code, in a cell that a learned potential had quenched. r²SCAN and LAK are meta-GGAs, and HSE06 is a screened hybrid. A quadrupole coupling, as NMR sees it, is C_Q = eQV_zz/h, where V_zz is the largest principal value in size of the electric field gradient at the nucleus, with the atoms at rest and no spin. η is that tensor's asymmetry, from 0 to 1, and near 1 the sign of C_Q means little. Q is 2.85783 for ²H, −25.58 for ¹⁷O, 772 for ¹¹⁵In, 107 for ⁷¹Ga and 122 for ⁶⁷Zn, in mb (Pyykkö, Mol. Phys. 116, 1328, 2018), the last good to 8%. The cores are frozen, so their polarisation is left out. Semicore r²SCAN frees the s and p shells under the metals' d shells, with their _sv_GW potentials at 520 eV. In, Ga and Zn count as bonded to O within 2.65, 2.35 and 2.5 Å, and to H within 2.45, 2.2 and 2.25, and H to O within 1.3. Against PySCF's r²SCAN with all electrons in 11 small molecules, the gradients at In, Ga and Zn were on average 10 to 12% too small with the usual potentials, and 2 to 4% with semicore ones, which free the next s and p shells. With either they were about 4% too small at O, and 3% too large at H. In four cells of amorphous InGaZnO₄, semicore potentials raised In's by 10%, Ga's by 9% and Zn's by 4%. No value here is corrected for that. In five defects' cells with the usual potentials, a cutoff of 600 eV or four k-points moved an element's in r²SCAN by under 1% on average. No larger cell was tried, and no second code has repeated a film. Against seven measured couplings of Zn, Ga and O in crystalline oxides and hydroxides, r²SCAN's median miss was 20%, which misses our bar of 15%, LAK's 20% and HSE06's 18%. r²SCAN's were 20 to 26% too small at three Ga, 43% at the one Zn, and up to 17% too large at three O. With semicore potentials, which we tried afterwards, its median miss was 18%. We found none at In or H, or in a film."], "members": [{"member": "cell 1", "r²SCAN": 16.3, "LAK": 16.3, "HSE06": 16.8, "semicore r²SCAN": 17.7}, {"member": "cell 2", "r²SCAN": 16.1, "LAK": 16.2, "HSE06": 16.7, "semicore r²SCAN": 17.5}, {"member": "cell 3", "r²SCAN": 17.1, "LAK": 17.1, "HSE06": 17.7, "semicore r²SCAN": 18.6}, {"member": "cell 4", "r²SCAN": 18.6, "LAK": 18.7, "HSE06": 19.3, "semicore r²SCAN": 20.2}, {"member": "cell 5", "r²SCAN": 17.5, "LAK": 17.6, "HSE06": 18.1, "semicore r²SCAN": 19.0}, {"member": "cell 6", "r²SCAN": 15.8, "LAK": 15.8, "HSE06": 16.4, "semicore r²SCAN": 17.1}, {"member": "cell 7", "r²SCAN": 16.9, "LAK": 17.0, "HSE06": 17.5, "semicore r²SCAN": 18.4}, {"member": "cell 8", "r²SCAN": 16.6, "LAK": 16.6, "HSE06": 17.1, "semicore r²SCAN": 18.0}], "agreement": {"margin": 0.2, "all methods": {"on_each_member's_sign": {"agree": 8, "disagree": 0}, "on_each_pair's_order": {"agree": 26, "disagree": 0, "too_close_to_tell": 2}}, "LAK against r²SCAN": {"on_each_member's_sign": {"agree": 8, "disagree": 0}, "on_each_pair's_order": {"agree": 26, "disagree": 0, "too_close_to_tell": 2}, "mean_difference": 0.05, "mean_absolute_difference_as_percent_of_the_mean_size": 0.3, "mean_absolute_difference_in_changes_between_members_as_percent_of_their_mean_size": 5.5}, "HSE06 against r²SCAN": {"on_each_member's_sign": {"agree": 8, "disagree": 0}, "on_each_pair's_order": {"agree": 26, "disagree": 0, "too_close_to_tell": 2}, "mean_difference": 0.587, "mean_absolute_difference_as_percent_of_the_mean_size": 3.5, "mean_absolute_difference_in_changes_between_members_as_percent_of_their_mean_size": 6.5}, "semicore r²SCAN against r²SCAN": {"on_each_member's_sign": {"agree": 8, "disagree": 0}, "on_each_pair's_order": {"agree": 26, "disagree": 0, "too_close_to_tell": 2}, "mean_difference": 1.45, "mean_absolute_difference_as_percent_of_the_mean_size": 8.6, "mean_absolute_difference_in_changes_between_members_as_percent_of_their_mean_size": 10.2}}}, {"quantity": "the mean size of ¹⁷O's C_Q over a cell's atoms, in MHz", "methods_and_checks": ["Plane-wave PAW DFT in VASP 6.6.1, with the potentials In_d, Ga_d_GW, Zn, O and H, at 450 eV, in a periodic amorphous cell of about 72 metal atoms, made self-consistent at the one k-point (¼, ¼, ¼). Each run begins with a rough one in PBEsol, which in a charged cell gives a BRMIX warning, as it starts from neutral atoms. Every run is a single point at a structure that r²SCAN relaxed in our DFT code, in a cell that a learned potential had quenched. r²SCAN and LAK are meta-GGAs, and HSE06 is a screened hybrid. A quadrupole coupling, as NMR sees it, is C_Q = eQV_zz/h, where V_zz is the largest principal value in size of the electric field gradient at the nucleus, with the atoms at rest and no spin. η is that tensor's asymmetry, from 0 to 1, and near 1 the sign of C_Q means little. Q is 2.85783 for ²H, −25.58 for ¹⁷O, 772 for ¹¹⁵In, 107 for ⁷¹Ga and 122 for ⁶⁷Zn, in mb (Pyykkö, Mol. Phys. 116, 1328, 2018), the last good to 8%. The cores are frozen, so their polarisation is left out. Semicore r²SCAN frees the s and p shells under the metals' d shells, with their _sv_GW potentials at 520 eV. In, Ga and Zn count as bonded to O within 2.65, 2.35 and 2.5 Å, and to H within 2.45, 2.2 and 2.25, and H to O within 1.3. Against PySCF's r²SCAN with all electrons in 11 small molecules, the gradients at In, Ga and Zn were on average 10 to 12% too small with the usual potentials, and 2 to 4% with semicore ones, which free the next s and p shells. With either they were about 4% too small at O, and 3% too large at H. In four cells of amorphous InGaZnO₄, semicore potentials raised In's by 10%, Ga's by 9% and Zn's by 4%. No value here is corrected for that. In five defects' cells with the usual potentials, a cutoff of 600 eV or four k-points moved an element's in r²SCAN by under 1% on average. No larger cell was tried, and no second code has repeated a film. Against seven measured couplings of Zn, Ga and O in crystalline oxides and hydroxides, r²SCAN's median miss was 20%, which misses our bar of 15%, LAK's 20% and HSE06's 18%. r²SCAN's were 20 to 26% too small at three Ga, 43% at the one Zn, and up to 17% too large at three O. With semicore potentials, which we tried afterwards, its median miss was 18%. We found none at In or H, or in a film."], "members": [{"member": "cell 1", "r²SCAN": 4.79, "LAK": 4.49, "HSE06": 4.96, "semicore r²SCAN": 4.8}, {"member": "cell 2", "r²SCAN": 4.83, "LAK": 4.53, "HSE06": 5.0, "semicore r²SCAN": 4.84}, {"member": "cell 3", "r²SCAN": 5.19, "LAK": 4.87, "HSE06": 5.36, "semicore r²SCAN": 5.2}, {"member": "cell 4", "r²SCAN": 4.81, "LAK": 4.5, "HSE06": 4.99, "semicore r²SCAN": 4.82}, {"member": "cell 5", "r²SCAN": 4.86, "LAK": 4.57, "HSE06": 5.03, "semicore r²SCAN": 4.87}, {"member": "cell 6", "r²SCAN": 5.23, "LAK": 4.9, "HSE06": 5.42, "semicore r²SCAN": 5.25}, {"member": "cell 7", "r²SCAN": 4.78, "LAK": 4.49, "HSE06": 4.94, "semicore r²SCAN": 4.79}, {"member": "cell 8", "r²SCAN": 4.91, "LAK": 4.6, "HSE06": 5.08, "semicore r²SCAN": 4.92}], "agreement": {"margin": 0.02, "all methods": {"on_each_member's_sign": {"agree": 8, "disagree": 0}, "on_each_pair's_order": {"agree": 24, "disagree": 0, "too_close_to_tell": 4}}, "LAK against r²SCAN": {"on_each_member's_sign": {"agree": 8, "disagree": 0}, "on_each_pair's_order": {"agree": 24, "disagree": 0, "too_close_to_tell": 4}, "mean_difference": -0.306, "mean_absolute_difference_as_percent_of_the_mean_size": 6.2, "mean_absolute_difference_in_changes_between_members_as_percent_of_their_mean_size": 8.6}, "HSE06 against r²SCAN": {"on_each_member's_sign": {"agree": 8, "disagree": 0}, "on_each_pair's_order": {"agree": 25, "disagree": 0, "too_close_to_tell": 3}, "mean_difference": 0.172, "mean_absolute_difference_as_percent_of_the_mean_size": 3.5, "mean_absolute_difference_in_changes_between_members_as_percent_of_their_mean_size": 4.7}, "semicore r²SCAN against r²SCAN": {"on_each_member's_sign": {"agree": 8, "disagree": 0}, "on_each_pair's_order": {"agree": 25, "disagree": 0, "too_close_to_tell": 3}, "mean_difference": 0.0112, "mean_absolute_difference_as_percent_of_the_mean_size": 0.2, "mean_absolute_difference_in_changes_between_members_as_percent_of_their_mean_size": 1.3}}}]}